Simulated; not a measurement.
{"step": "CH2CCH2O* → CH2CCH2* + O*", "face": "Co(0001)", "about": "Part of a network of reactions for the thermal atomic layer deposition of Co on itself. The slab was cut from the crystal at rev-vdW-DF2's lattice (a = 2.478, c = 4.003 Å), and is 6.0 Å thick, with its lowest 50% of atoms held. It's a magnet in rev-vdW-DF2, with up to 1.7 μB on an atom, and the learned potentials that proposed its structures take no spin. In rev-vdW-DF2's tests of this slab with Cl, CO and an adatom, a finer k-mesh than the energies' moved an energy of adsorption by up to 0.02 eV (1.2%), a wider cell (where the site was the same) by 0.01 eV (0.7%), and more held layers by 0.02 eV (0.9%), where the percentages are of those energies' mean size. r²SCAN+rVV10 makes the clean slab a stronger magnet than rev-vdW-DF2 does (1.80 μB an atom against 1.67), and can stand apart on it: counted from CH₄ and H₂, it puts a C atom 0.67 eV higher, against at most 0.13 on the pure metals without spin.", "method": "Plane-wave PAW DFT in our DFT code. rev-vdW-DF2 made the structures and vibrations, from starts that learned potentials proposed, and r²SCAN+rVV10, optB88-vdW and RPBE are single points on those structures. optB88-vdW is close kin to rev-vdW-DF2, so their agreement shows little, and RPBE has no dispersion, so it binds large fragments too weakly. A star marks what is adsorbed. Each fragment is alone in its cell on a clean face, where a film that grows is crowded and rough. Energies are electronic, with no zero-point energy unless they say so. The slab is Co64, with its lowest 32 atoms held, in a cell of 0.85 nm² by 22.5 Å, with a dipole correction. Its k-mesh is 2×2 shifted for structures and 3×3 shifted for energies, which are extrapolated from a Gaussian smearing of 0.2 eV. Each energy had a search for lower electronic states. rev-vdW-DF2's also tested for a magnet, and the other methods have spin only where it found one. Wavenumbers are with the slab held still, so by the reduced mass the stretch of a bond to one of its atoms is too low, by up to about half where that atom is much the lighter. Reactants and products are each at their lowest found, and apart, from runs that aren't among those timed here. Atoms count as bonded within 1.22 times the sum of their covalent radii plus 0.1 Å, and hollows of different stacking aren't told apart.", "search": "The learned potential PET-MAD began 18 scans and 40 guesses with the bonds half made, and refined the lowest, which it also tried at 24 other places. Another learned potential climbed from 32 copies of the lowest tops. DFT tried 4 of the lowest paths, and a lower one may exist. Moves between sites and conformers are taken to be faster than the step. One calculator jumped between all these structures, which is the likely cause of any warning on its trajectory's energy.", "known_errors": ["Against 15 barriers of small molecules on Ru, Rh, Ir and NiAl, derived from measurements (three are those of functionals that match molecular beams, one of them RPBE), the mean absolute error was 0.41 eV (46% of the mean size) in rev-vdW-DF2, 0.50 (55%) in r²SCAN+rVV10, 0.35 (39%) in optB88-vdW and 0.16 (18%) in RPBE. On average rev-vdW-DF2 put the 7 from the gas 0.56 eV (77%) too low, the 5 splittings on the surface 0.29 eV (31%) too low and the 3 recombinations 0.28 eV (22%) too high. In rev-vdW-DF2, 29 differences between them of over 0.2 eV (0.87 on average) were 58% off, and 86% had the right sign. So rev-vdW-DF2 missed our pass mark (0.2 eV and 25%, with differences under 50% off and 85% right in sign). RPBE met it. Trends between faces are barely tested. No measured case had a halogen, a precursor or a large ligand, or was on Mo or a silicide.", "A random 162 steps were searched again on PET-MAD alone, about three times as hard and from another seed. In rev-vdW-DF2 its top was over 0.1 eV lower (about 14% of a typical barrier) in 24, and that much higher in 11. Only 10 of the lower ones were converged saddles that lead to the products, and those were at most 0.5 eV lower.", "As a test of the program alone, VASP made r²SCAN+rVV10 single points on the same structures for 1099 steps of smaller fragments without spin. Its barriers differed from our DFT code's by a mean 0.004 eV (0.6% of their mean size), and by at most 0.03."], "outcome": "The top is a saddle that was converged on DFT's forces, with a negative curvature along its mode. DFT relaxations from its two sides gave the structures before and after it. Those could stop at 0.05 eV/Å, so either may be a shelf and no true minimum.", "top_above_the_reactants_eV": {"rev-vdW-DF2": 0.4, "r²SCAN+rVV10": 0.49, "optB88-vdW": 0.44, "RPBE": 0.5, "range": "0.10 eV, 22% of their mean size (0.09 eV without RPBE)"}, "reaction_energy_eV": {"rev-vdW-DF2": -0.64, "r²SCAN+rVV10": -0.32, "optB88-vdW": -0.61, "RPBE": -0.55, "range": "0.32 eV, 60% of their mean size (0.32 eV without RPBE)", "signs": "agree"}, "rates": {"about": "By transition-state theory, at kT/h over the highest in free energy of the top and the two sides, with no tunnelling, diffusion or count of equivalent paths. Where two fragments meet, a constant is per site, and is to be multiplied by both coverages. The adsorbate's atoms vibrate harmonically on a rigid slab, with imaginary modes and those under 50 cm⁻¹ raised to that, which understates the entropy of what is loosely bound.", "°C": [200, 300, 400], "forward": {"rev-vdW-DF2_zero_point_change_to_the_top_eV": -0.07, "rev-vdW-DF2_prefactor_over_the_top_at_300_°C_per_s": "5.2e+12", "log10_rate_constant_per_s": {"rev-vdW-DF2": [9.1, 9.8, 10.3], "r²SCAN+rVV10": [8.2, 9.0, 9.6], "optB88-vdW": [8.8, 9.5, 10.0], "RPBE": [8.1, 8.9, 9.5], "range": [1.0, 0.9, 0.8], "range_without_RPBE": [0.9, 0.8, 0.7]}}, "backward": {"rev-vdW-DF2_zero_point_change_to_the_top_eV": 0.01, "rev-vdW-DF2_prefactor_over_the_top_at_300_°C_per_s": "4.0e+12", "log10_rate_constant_per_s": {"rev-vdW-DF2": [1.4, 3.4, 4.8], "r²SCAN+rVV10": [3.9, 5.4, 6.5], "optB88-vdW": [1.3, 3.3, 4.7], "RPBE": [1.4, 3.3, 4.7], "range": [2.6, 2.1, 1.8], "range_without_RPBE": [2.6, 2.1, 1.8]}}}, "in_rev-vdW-DF2": {"apart": {"CH2CCH2O*": "C to 1 Co; C to 3 Co; O to 3 Co", "CH2CCH2*": "C to 1 Co; C to 3 Co; C to 2 Co", "O*": "O to 3 Co"}, "along_the_path": {"before": {"eV_against_the_top_on_the_structures_mesh": -0.41, "parting_C5–O8_Å": 1.46, "bonded": "C to 2 Co; C to 3 Co; O to 3 Co"}, "top": {"eV_against_the_top_on_the_structures_mesh": 0.0, "parting_C5–O8_Å": 1.89, "bonded": "C to 2 Co; C to 3 Co; O to 3 Co"}, "after": {"eV_against_the_top_on_the_structures_mesh": -0.77, "parting_C5–O8_Å": 2.65, "bonded": "C to 2 Co; C to 3 Co; C to 1 Co; O to 3 Co"}}, "at_the_top": {"bonds_to_the_slab_Å": {"C1–Co(s)": [2.02, 2.28], "C4–Co(s)": [1.96, 2.07, 2.3], "O8–Co(s)": [1.91, 1.94, 1.97]}, "own_bonds_Å": {"C1–H2": 1.13, "C1–H3": 1.1, "C1–C4": 1.46, "C4–C5": 1.45, "C5–H6": 1.09, "C5–H7": 1.1}, "bader_charge_e": -1.22, "bader_charges_e": {"C1": -0.24, "H2": 0.01, "H3": 0.04, "C4": -0.34, "C5": 0.09, "H6": 0.07, "H7": 0.06, "O8": -0.91}, "work_function_eV": {"clean": 5.21, "with_it": 4.53}, "d_band_centre_of_the_bonded_atoms_when_clean_eV": -1.39, "moment_of_the_cell_μB": {"clean": 106.89, "with_it": 105.82}, "largest_move_of_a_slab_atom_Å": 0.1, "wavenumbers_cm-1": "418i 140 206 221 297 320 354 391 419 485 675 772 881 912 973 1042 1091 1193 1391 1404 2623 2948 2992 3089", "structure_Å": "C1 0.00 0.00 1.79; H2 -0.65 -0.92 1.90; H3 0.80 -0.04 2.55; C4 -0.71 1.25 1.54; C5 -0.39 2.42 2.34; H6 -1.19 3.12 2.60; H7 0.38 2.30 3.10; O8 0.63 3.63 1.31; Co(s) 0.62 0.78 0.03; Co(s) -0.64 -1.32 0.04; Co(s) -0.69 2.96 0.01; Co(s) -1.94 0.87 0.06; Co(s) 0.57 5.15 0.10; Co(s) 1.88 2.94 0.05"}}, "doubts": ["Some of these results are doubtful; see the notes after them."], "notes_on_the_results": {"doubts": ["CH2CCH2* had the program's warning on its electronic state: unconfirmed state."]}, "run_times": ["a search for a fragment's poses with the learned potential PET-MAD (72 atoms): 586 s on 16 vCPUs (AMD EPYC).", "a search for a step's saddles with the learned potential PET-MAD (72 atoms): 1,345 s on 16 vCPUs (Intel Xeon).", "rev-vdW-DF2 search for a saddle and its ends in our DFT code, with the learned potential PET-MAD choosing the steps, 2 runs (72 atoms): 581 to 2,145 s each on 16 vCPUs (AMD EPYC, Intel Xeon).", "rev-vdW-DF2 relaxation of a slab in our DFT code (64 atoms): 82 s on 16 vCPUs (Intel Xeon).", "rev-vdW-DF2 single point on a slab in our DFT code, with a search for lower electronic states, 3 runs (64 to 72 atoms): 138 to 437 s each on 16 vCPUs (Intel Xeon).", "r²SCAN+rVV10 single point on a slab in our DFT code, with a search for lower electronic states, 2 runs (64 to 72 atoms): 241 to 447 s each on 16 vCPUs (AMD EPYC, Intel Xeon).", "optB88-vdW single point on a slab in our DFT code, with a search for lower electronic states, 2 runs (64 to 72 atoms): 205 to 277 s each on 16 vCPUs (AMD EPYC, Intel Xeon).", "RPBE single point on a slab in our DFT code, with a search for lower electronic states, 2 runs (64 to 72 atoms): 124 to 181 s each on 16 vCPUs (AMD EPYC).", "searches for saddles and their ends with a learned potential, and not DFT (72 atoms): 19 s on one shared H100.", "rev-vdW-DF2 force constants of an adsorbate by finite differences in our DFT code, 2 runs (72 atoms): 463 to 1,166 s each on 16 vCPUs (AMD EPYC, Intel Xeon)."]}